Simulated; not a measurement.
{"subject": "A step of wet etching: the Zr–N bond of Zr(OH)₃–NH₂, attacked in water by water, with 3 further water molecules", "context": "The cluster is a free molecule that stands for one site of the oxidised surface of a nitride of Zr, with no lattice to hold it. A metal starts with at most four neighbours here, fewer than it has in many solids, and so may react far more easily than its film. Its levels include its uptake of water, which is taken to be fast, so they aren't like for like with a nonmetal's. It can take up only the case's own few waters, which it shares with any second metal, so it may still have too few. The etchant is met in rinses and every aqueous bath. Clusters and etchants are crossed systematically, so this needn't be a workable etch, and one step's rate isn't a film's etch rate.", "cluster_smiles": "[OH][Zr:1]([OH])([OH])[NH2:2]", "etchant_smiles": "[OH2:3]", "numbered_atoms": "1 is the centre, 2 leaves it, and 3 or an atom like it attacks. Protons on N, O, S and halogens are free to move, so the names are of the starting forms.", "total_charge": 0, "method": {"search": "A learned potential (OrbMol-v2), with a correction for the solvent that we fitted to DFT, searched at random for the complexes, intermediates and saddles, with protons passing directly or by way of the other molecules. It kept only paths on which the named etchant breaks the named bond, though a water may bind the centre too, and which leave the cluster's other bonds whole. So an attack by another of the molecules, on another bond or on a capping group may be faster. Most of that search ran on a quicker network that we taught to copy the potential, which then refined the lowest. A second search tried more of the waters on each metal, and other ways of sharing them and their protons, at the minima and saddles of the likelier paths, and a third did so again at those that then seemed to decide the barrier. DFT converged those that seemed clearly lower, and ωB97M-V chose among them. B3LYP-D4 binds each of a metal's ligands about 10 kJ/mol more weakly than ωB97M-V. That, and its liking for H₃O⁺, were then allowed for in choosing those forms, the paths and the side wells. All structures are closed shells, so no path by way of radicals, or of the solid's own electrons and holes, was searched.", "structures_and_vibrations": "B3LYP-D4 in PySCF, in a C-PCM continuum of water with SMD's radii (but at least 2 Å for metals), then converged the lowest candidates, followed each saddle downhill to both its ends by relaxations in short steps, and gave the vibrations, by differences of its forces. Its basis is def2-SVP on H to F, and def2-TZVP on heavier atoms without the main groups' f functions, with diffuse functions on N, chalcogens and halogens. Every structure, vibration and energy here is from DFT or beyond. ", "energies": "Final energies are single points by PySCF, in the def2-TZVPD basis with density fitting, in SMD's continuum of water at 25 °C, with SMD18's radii for Br and I and at least 2 Å for each metal. Elements past Kr have def2's scalar-relativistic core potentials, and there is no other relativity, no spin–orbit coupling and no counterpoise correction. The second continuum is C-PCM, with 1.2 times the van der Waals radii (1.32 Å for H, and at least 2.4 Å for metals) and no surface tensions. The values in a vacuum are on the same structures. There most ions with two or more negative charges don't bind their last electrons, which only the basis holds in. CCSD(T) is a composite estimate of its basis limit in a vacuum, with ωB97M-V's solvation energy added: Hartree–Fock in quadruple zeta, MP2's correlation extrapolated from triple and quadruple zeta (both by PySCF), and Psi4's DLPNO-CCSD(T) less its local MP2 in triple zeta, with its normal cut-offs, but for a tight one on pairs and looser ones on triples. The bases are jun-cc-pV(n+d)Z for H, B to F and Al to Cl, cc-pwCVnZ for the d block, and aug-cc-pwCVnZ less its highest diffuse shell for the heavier p block, with core potentials from Cu on. The d block's outer cores and the heavier p block's d shells are correlated, and other cores are frozen. On 14 small reactions of ours, the local approximation was 0.014 eV (0.6% of their mean size) from canonical CCSD(T) on average, and at most 0.04 eV (3%), and bound every complex a little too weakly.", "charges_and_bond_orders": "Charges, Wiberg's bond orders (both in intrinsic atomic orbitals) and frontier levels are ωB97M-V's in SMD. Atoms are numbered by their lines in that point's own structure, and angles are in degrees.", "free_energies": "A free energy adds to each method's energy the zero-point and thermal terms of a rigid rotor and harmonic oscillator, with Grimme's free-rotor entropy for soft modes, at 1 mol/L. Each state is the lowest arrangement that was found for it, with no symmetry number or entropy of conformers, so values are for one bond. Changes of conformer and of hydrogen bonds, the moves of protons away from an intermediate's centre or within the reactants' and products' complexes, and a metal's uptake of water are all taken to be fast.", "barriers_and_rates": "The barrier is the largest rise in free energy along the path, from the separate reactants, their complex, or any intermediate that is reached before that rise's top. B3LYP-D4, with estimated thermal terms, judges which minima off the path are so reached. But where such a minimum seemed deep enough to raise the barrier, and its way in lay within about 30 kJ/mol of that top, ωB97M-V at 25 °C settles it for all methods. Every method's barrier is along the path that is lowest by ωB97M-V, which needn't be its own lowest. Rates are Eyring's, with no tunnelling or recrossing. The continuum is that of pure water at 25 °C at every temperature, which is a rough stand-in for a hot or concentrated bath, and its own entropy is counted in the energy. Bringing molecules together costs a gas's entropy here, so a barrier from the separate reactants probably grows too fast with temperature, by roughly 15 kJ/mol in 100 K, and these rates give no reliable activation energy."}, "known_errors": "These calculations missed their check against measurements, in every method. On 31 measured rates of molecules in water, ωB97M-V's barriers are 13 kJ/mol (17%) off on average, which is over a hundredfold in rate. It orders 49 of 53 clearly different pairs of molecules' rates rightly, but its differences are about as far off as the measured ones are large. Against 19 etch rates of Si, Ge and their compounds, each taken as one site's barrier, it's 27 kJ/mol (30%) off, and orders only 16 of 21 clear pairs rightly, so it doesn't predict selectivities. Its 22 activation energies are 30 kJ/mol (51%) too low on average. No molecule tested an oxidation, fluoride's attack on Si, or any bond of Si or Ge but Si–O, and nothing tested HfO₂, ZrO₂, a low-k film or any III–V compound but AlN. For metals, ωB97M-V's barriers are 15 kJ/mol (29%) too low on average for eight exchanges on dissolved Al and Ga. Against nine etch rates of metals' oxides they are 44 (54%) too low, and order only 8 of 14 clear pairs rightly. In our own tests, three new searches in place of the one, with an earlier and less thorough way of following them up, moved 102 barriers by 4 kJ/mol (6%) on average, 13 of them by over 10, and by at most 26. Converging and vibrating the structures again in a triple-zeta basis on every atom moved 21 smaller cases' barriers by 1.2 kJ/mol (1.4%) on average, and by at most 4. The forces leave out the grid's response. Adding it, on a finer grid, moved 34 structures' free energies by 0.3 kJ/mol on average (0.4% of a typical barrier), and by at most 3.", "separate_reactants": {"about": "The zero of every level is the cluster alone at 1 mol/L, and the etchant together with its waters at 13.8 mol/L, which is pure water's 55.3 shared among such clusters, each in the continuum. The cluster's form has NH₃(Zr) and O(Zr) in place of the named form's NH₂(Zr) and OH(Zr), since none was found that is clearly lower by ωB97M-V. Its metal has taken up no more water there, so the other levels include any that it then binds.", "cluster": {"centre": "Zr2", "centre's_charge": 1.72, "centre's_neighbours": [{"atoms": "Zr2–N1", "group": "NH₃, which leaves", "length_ang": 2.323, "bond_order": 0.39, "charge": -0.81, "hydrogen_bonds_accepted": 0}, {"atoms": "Zr2–O3", "group": "OH", "length_ang": 2.021, "bond_order": 0.81, "charge": -0.9, "hydrogen_bonds_accepted": 0, "angle_from_the_leaving_atom": 111}, {"atoms": "Zr2–O4", "group": "O", "length_ang": 1.826, "bond_order": 1.63, "charge": -0.95, "hydrogen_bonds_accepted": 0, "angle_from_the_leaving_atom": 104}, {"atoms": "Zr2–O5", "group": "OH", "length_ang": 2.02, "bond_order": 0.81, "charge": -0.9, "hydrogen_bonds_accepted": 0, "angle_from_the_leaving_atom": 111}], "highest_filled_eV": -10.44, "lowest_empty_eV": 0.612}, "etchant_with_its_waters": {"molecules": "4 H₂O", "highest_filled_eV": -11.552}}, "mechanism": "hydrolysis, in which the metal's uptake of water isn't counted as a step of its own", "lowest_path_found": [{"point": "the reactants' complex", "molecules": "ZrH₉NO₅ + 2 H₂O", "free_energy_at_25_C_kJ_per_mol": {"ωB97M-V": -105.0, "PBE0-D3(BJ)": -88.7, "r²SCAN-D4": -100.8, "LC-ωPBE-D3(BJ)": -102.8, "ωB97M-V in C-PCM": -137.2}, "energy_without_thermal_terms_by_ωB97M-V_kJ_per_mol": -144.0, "centre": "Zr2", "centre's_charge": 1.68, "centre's_neighbours": [{"atoms": "Zr2–N5", "group": "NH₃, which leaves", "length_ang": 2.418, "bond_order": 0.31, "charge": -0.8, "hydrogen_bonds_accepted": 0}, {"atoms": "Zr2–O1", "group": "OH", "length_ang": 2.029, "bond_order": 0.8, "charge": -0.89, "hydrogen_bonds_accepted": 0, "angle_from_the_leaving_atom": 85}, {"atoms": "Zr2–O3", "group": "OH", "length_ang": 2.017, "bond_order": 0.83, "charge": -0.88, "hydrogen_bonds_accepted": 0, "angle_from_the_leaving_atom": 88}, {"atoms": "Zr2–O4", "group": "OH", "length_ang": 2.031, "bond_order": 0.79, "charge": -0.89, "hydrogen_bonds_accepted": 0, "angle_from_the_leaving_atom": 84}, {"atoms": "Zr2–O8", "group": "OH", "length_ang": 2.074, "bond_order": 0.68, "charge": -0.86, "hydrogen_bonds_accepted": 1, "angle_from_the_leaving_atom": 172}, {"atoms": "Zr2–O9", "group": "OH₂", "length_ang": 2.342, "bond_order": 0.29, "charge": -0.73, "hydrogen_bonds_accepted": 0, "angle_from_the_leaving_atom": 80}], "imaginary_modes_counted_as_real_per_cm": ["31i"]}, {"point": "saddle 1", "what": "Between the two ends of its descents, Zr2–N5 breaks.", "unstable_mode_per_cm": "113i", "that_mode_mostly_changes": ["Zr2–N5"], "free_energy_at_25_C_kJ_per_mol": {"ωB97M-V": -58.1, "PBE0-D3(BJ)": -45.6, "r²SCAN-D4": -57.3, "LC-ωPBE-D3(BJ)": -54.2, "ωB97M-V in C-PCM": -82.8}, "energy_without_thermal_terms_by_ωB97M-V_kJ_per_mol": -98.5, "centre": "Zr2", "centre's_charge": 1.74, "centre's_neighbours": [{"atoms": "Zr2–N5", "group": "NH₃, which leaves", "length_ang": 3.066, "bond_order": 0.09, "charge": -0.84, "hydrogen_bonds_accepted": 1}, {"atoms": "Zr2–O1", "group": "OH", "length_ang": 2.021, "bond_order": 0.8, "charge": -0.88, "hydrogen_bonds_accepted": 0, "angle_from_the_leaving_atom": 74}, {"atoms": "Zr2–O3", "group": "OH", "length_ang": 1.992, "bond_order": 0.89, "charge": -0.85, "hydrogen_bonds_accepted": 0, "angle_from_the_leaving_atom": 176}, {"atoms": "Zr2–O4", "group": "OH", "length_ang": 2.069, "bond_order": 0.67, "charge": -0.88, "hydrogen_bonds_accepted": 1, "angle_from_the_leaving_atom": 74}, {"atoms": "Zr2–O8", "group": "OH₂", "length_ang": 2.304, "bond_order": 0.32, "charge": -0.74, "hydrogen_bonds_accepted": 0, "angle_from_the_leaving_atom": 90}, {"atoms": "Zr2–O9", "group": "OH", "length_ang": 2.008, "bond_order": 0.85, "charge": -0.87, "hydrogen_bonds_accepted": 0, "angle_from_the_leaving_atom": 76}]}, {"point": "the products' complex", "molecules": "ZrH₈O₆ + NH₃ + H₂O", "free_energy_at_25_C_kJ_per_mol": {"ωB97M-V": -93.2, "PBE0-D3(BJ)": -77.8, "r²SCAN-D4": -93.7, "LC-ωPBE-D3(BJ)": -90.1, "ωB97M-V in C-PCM": -121.0}, "energy_without_thermal_terms_by_ωB97M-V_kJ_per_mol": -133.7, "centre": "Zr2", "centre's_charge": 1.71, "centre's_neighbours": [{"atoms": "Zr2–N5", "group": "NH₃, which leaves", "length_ang": 4.195, "bond_order": 0, "charge": -0.8, "hydrogen_bonds_accepted": 1}, {"atoms": "Zr2–O1", "group": "OH", "length_ang": 2.035, "bond_order": 0.78, "charge": -0.9, "hydrogen_bonds_accepted": 0}, {"atoms": "Zr2–O3", "group": "OH₂", "length_ang": 2.283, "bond_order": 0.34, "charge": -0.74, "hydrogen_bonds_accepted": 0}, {"atoms": "Zr2–O4", "group": "OH", "length_ang": 2.021, "bond_order": 0.82, "charge": -0.88, "hydrogen_bonds_accepted": 0}, {"atoms": "Zr2–O7", "group": "OH₂", "length_ang": 2.383, "bond_order": 0.26, "charge": -0.74, "hydrogen_bonds_accepted": 0}, {"atoms": "Zr2–O8", "group": "OH", "length_ang": 2.09, "bond_order": 0.64, "charge": -0.88, "hydrogen_bonds_accepted": 1}, {"atoms": "Zr2–O9", "group": "OH", "length_ang": 2.025, "bond_order": 0.82, "charge": -0.88, "hydrogen_bonds_accepted": 0}]}], "barrier": {"at_25_C_kJ_per_mol": {"ωB97M-V": 46.9, "PBE0-D3(BJ)": 43.2, "r²SCAN-D4": 43.4, "LC-ωPBE-D3(BJ)": 48.6, "ωB97M-V in C-PCM": 54.3}, "range_over_the_methods_kJ_per_mol": 11.1, "that_range_as_percent_of_ωB97M-V's_barrier": 24, "by_ωB97M-V_it_runs": "from the reactants' complex to saddle 1", "its_parts_by_ωB97M-V_kJ_per_mol": {"energy_in_a_vacuum": 46.4, "the_continuum": -0.9, "zero_point_energy": 0.3, "thermal_enthalpy": -2.0, "minus_T_times_entropy": 3.0}, "the_same_rise_by_the_structures'_B3LYP-D4_kJ_per_mol": 47.5}, "rates": [{"celsius": 25, "barrier_by_ωB97M-V_kJ_per_mol": 46.9, "log10_of_the_rate_per_second_in_pure_water": {"ωB97M-V": 4.6, "PBE0-D3(BJ)": 5.2, "r²SCAN-D4": 5.2, "LC-ωPBE-D3(BJ)": 4.3, "ωB97M-V in C-PCM": 3.3}}, {"celsius": 80, "barrier_by_ωB97M-V_kJ_per_mol": 47.4, "log10_of_the_rate_per_second_in_pure_water": {"ωB97M-V": 5.9, "PBE0-D3(BJ)": 6.4, "r²SCAN-D4": 6.4, "LC-ωPBE-D3(BJ)": 5.6, "ωB97M-V in C-PCM": 4.8}}, {"celsius": 160, "barrier_by_ωB97M-V_kJ_per_mol": 48.3, "log10_of_the_rate_per_second_in_pure_water": {"ωB97M-V": 7.1, "PBE0-D3(BJ)": 7.6, "r²SCAN-D4": 7.5, "LC-ωPBE-D3(BJ)": 6.9, "ωB97M-V in C-PCM": 6.2}}], "net_reaction": {"about": "That bond's reaction with the neutral reagent, between separate molecules in the continuum with no explicit water, each at 1 mol/L but for water, which is pure. The form of [NH2][Zr]([OH])([OH])[OH] that is used has NH₃(Zr) and O(Zr) in place of the named form's NH₂(Zr) and OH(Zr), since none was found that is clearly lower by ωB97M-V. Against eight measured equilibria, ωB97M-V's net reactions are 28 kJ/mol (109%) too favourable for the four in which HF replaces a borate's OH, and 6 (47%) off on average for the rest.", "smiles": "O + [NH2][Zr]([OH])([OH])[OH] >> N + [OH][Zr]([OH])([OH])[OH]", "free_energy_at_25_C_kJ_per_mol": {"ωB97M-V": -66.4, "PBE0-D3(BJ)": -60.2, "r²SCAN-D4": -62.1, "LC-ωPBE-D3(BJ)": -64.4, "CCSD(T)": -44.3, "ωB97M-V in C-PCM": -80.5}, "energy_without_thermal_terms_by_ωB97M-V_kJ_per_mol": -38.8}, "starts_in_the_search": 10381, "series": ["M(OH)₃–NH₂, in which what changes is the element M", "Zr(OH)₃–NH₂ with each etchant"], "structures_ang": {"the separate cluster": ["N -1.681 -0.225 0.005", "Zr 0.607 0.172 0.065", "O 1.585 -1.410 0.855", "O 0.767 1.619 1.166", "O 1.312 0.626 -1.773", "H -2.062 -0.425 0.936", "H -2.203 0.583 -0.354", "H 1.989 -1.422 1.735", "H -1.929 -1.023 -0.591", "H 1.614 1.505 -2.043"], "the reactants' complex": ["O -1.335 0.979 0.484", "Zr 0.610 0.950 -0.091", "O 0.862 2.931 -0.374", "O 2.551 0.354 -0.160", "N 1.085 1.329 2.250", "O -1.981 -2.286 0.109", "O -2.019 -1.177 -2.361", "O 0.136 0.346 -2.018", "O 0.384 -1.234 0.723", "H -1.874 0.313 0.929", "H 1.693 3.424 -0.404", "H 3.048 -0.354 0.270", "H 2.008 1.745 2.401", "H 0.406 1.955 2.691", "H 0.832 0.153 -2.662", "H -0.485 -1.691 0.525", "H 1.068 0.459 2.788", "H -2.770 -0.584 -2.516", "H -2.008 -3.250 0.018", "H -1.222 -0.576 -2.274", "H -2.075 -1.930 -0.815", "H 1.087 -1.857 0.487"], "saddle 1": ["O -1.241 -1.639 1.890", "Zr 0.044 -0.187 1.321", "O 1.348 -0.143 2.826", "O 0.842 -1.412 -0.143", "N -2.080 -0.352 -0.884", "O 2.850 -0.246 -1.421", "O -0.825 2.163 -1.448", "O 1.212 1.359 0.074", "O -1.180 1.360 1.697", "H -1.125 -2.589 1.748", "H 1.942 -0.874 3.053", "H 0.574 -2.340 -0.200", "H -3.001 0.069 -1.034", "H -2.220 -1.069 -0.166", "H 1.920 0.957 -0.488", "H 3.692 -0.466 -0.996", "H -1.845 -0.853 -1.744", "H -0.682 2.138 -2.407", "H 2.178 -0.857 -1.008", "H 0.574 1.795 -0.555", "H -1.245 1.294 -1.225", "H -1.733 1.892 1.110"], "the products' complex": ["O -1.839 0.646 2.193", "Zr -1.411 -0.446 0.530", "O 0.660 -0.515 1.491", "O -2.973 0.070 -0.643", "N 2.715 0.050 -0.048", "O 0.596 0.573 -2.548", "O -0.519 1.593 -0.320", "O -0.304 -1.377 -0.978", "O -2.118 -2.207 1.237", "H -1.291 0.962 2.923", "H 0.771 -0.031 2.323", "H -3.093 0.911 -1.104", "H 3.284 0.826 0.299", "H 1.493 -0.296 0.902", "H -0.073 1.418 -1.192", "H 0.256 -0.250 -2.091", "H 2.362 0.326 -0.968", "H 0.149 2.017 0.240", "H 3.350 -0.738 -0.196", "H 0.484 -1.899 -0.769", "H 0.082 0.654 -3.365", "H -2.581 -2.288 2.082"]}, "run_times": ["search by a learned potential (OrbMol-v2) plus a model of solvation, 7 runs (10 to 22 atoms): 28 to 2,176 s each on 16 vCPUs (AMD EPYC, Intel Xeon).", "convergence of saddles, with the descents to their ends, by B3LYP-D4 in C-PCM water, in PySCF (22 atoms): 688 s on 8 vCPUs (AMD EPYC).", "relaxation of the lowest candidates by B3LYP-D4 in C-PCM water, in PySCF, 3 runs (22 atoms): 141 to 319 s each on 8 vCPUs (AMD EPYC, Intel Xeon).", "vibrations by B3LYP-D4 in C-PCM water, in PySCF, 3 runs (22 atoms): 358 to 501 s each on 16 vCPUs (AMD EPYC).", "def2-TZVPD single points in PySCF, in four functionals in SMD water, and in ωB97M-V also in C-PCM and a vacuum, 9 runs (3 to 22 atoms): 14 to 635 s each on 4 vCPUs (AMD EPYC, Intel Xeon).", "search by a learned potential (OrbMol-v2) plus a model of solvation, 4 runs (3 to 10 atoms): 10 to 228 s each on 4 vCPUs (AMD EPYC).", "relaxation of the lowest candidates by B3LYP-D4 in C-PCM water, in PySCF, 5 runs (3 to 12 atoms): 17 to 136 s each on 4 vCPUs (AMD EPYC, Intel Xeon).", "vibrations by B3LYP-D4 in C-PCM water, in PySCF, 5 runs (3 to 12 atoms): 7 to 235 s each on 4 vCPUs (AMD EPYC, Intel Xeon)."]}